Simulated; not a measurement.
{"formula": "CuNiP2O7", "space_group": "C2", "property": "piezoelectric response", "method": {"name": "r²SCAN+U (U = 2.4 eV on Ni), from the Berry phases and stresses of strained cells, the Born charges and the vibrations at Γ, at 0 K, with those charges from Berry phases, and with the electronic permittivity in HSE06, in its magnetic order", "program": "dft", "known_error": "In our tests of r²SCAN on three crystals like wurtzite, d₃₃ was 2 to 20% from the measured one, and a soft crystal's coefficients, or those whose electrons' and atoms' parts largely cancel, can be much further off; none of those tests was on a magnet."}, "notes": ["Perturbation theory here doesn't take r²SCAN with spin, so the electronic permittivity, on which k² and g rest in part, is HSE06's. In our tests HSE06's electronic permittivity was 5% below the measured one in MnO, and 7 to 25% below PBEsol+U's in four oxides.", "The coefficients are the independent ones of one domain, in Voigt's notation, with x along a and y in the plane of a and b. e is for a held strain, and d for a free crystal. Both change sign in the inverted crystal.", "The remaining notes are on the crystal's structure and ground state.", "r²SCAN binds monovalent Cu in oxides too weakly against divalent Cu and the metal, by about 0.1 eV for each Cu atom in our test against measurement. So it makes Cu₂O unstable against CuO and Cu, though the real one is stable.", "r²SCAN+U can choose the wrong magnetic order, or give one to a crystal that really has none."], "caution": "Some of these results are doubtful; see the notes after them.", "values": {"largest_longitudinal_e_C_per_m2": 1.24, "largest_longitudinal_d_pC_per_N": 9.1, "largest_shear_d_pC_per_N": 23.9, "size_of_hydrostatic_d_pC_per_N": 1.0, "largest_longitudinal_g_mV_m_per_N": 69.7, "largest_thickness_coupling_k2_percent": 6.2, "largest_shear_thickness_coupling_k2_percent": 20.5, "largest_clamped_film_e31f_C_per_m2": 2.46, "largest_harvesting_figure_GPa": 34.6, "e_C_per_m2": {"e14": 1.38, "e16": 0.27, "e21": 0.26, "e22": -0.14, "e23": -0.04, "e25": -0.1, "e34": -1.41, "e36": -0.19}, "d_pC_per_N": {"d14": 18.7, "d16": 0.6, "d21": 2.0, "d22": -0.7, "d23": -0.2, "d25": -1.4, "d34": -19.5, "d36": 2.0}, "elastic_constants_GPa": {"C11": 183, "C12": 67.2, "C13": 92.4, "C22": 272, "C23": 139, "C33": 237, "C44": 73.3, "C55": 76.4, "C66": 34.3, "C15": 20.8, "C25": 32.2, "C35": 45.0, "C46": 13.3}}, "structure": {"cell": {"a": 6.587, "b": 8.198, "c": 4.51, "beta": 106.11}, "sites": [["Cu", "2a", 0, 0, 0], ["Ni", "2a", 0, 0.3746, 0], ["P", "4c", 0.2084, 0.6991, 0.4077], ["O", "2b", 0, 0.7418, 0.5], ["O", "4c", 0.1206, 0.1875, 0.282], ["O", "4c", 0.1941, 0.5412, 0.2371], ["O", "4c", 0.2314, 0.848, 0.2118]], "relaxed_in": "r²SCAN+U (U = 2.4 eV on Ni)", "starting_structure": "a calculated one from the Open Quantum Materials Database"}, "ground_state": {"method": "r²SCAN+U", "program": "dft", "energy_above_hull_meV_per_atom": 19, "magnetic_order": "antiferromagnetic"}, "notes_on_the_results": {"notes": ["The longitudinal e is largest in size along (x, y, z) = (−0.21, 0.59, 0.78), at −1.24 C/m². Of that, −0.13 comes from the electrons with the atoms held, and −1.11 from the atoms' shifts, to which the vibration at 64 cm⁻¹ (66% Cu and 26% O, by kinetic energy) gives −1.14.", "A plate's most nearly longitudinal thickness vibration has a coupling k² of up to 6.2%, with the plate's normal along (x, y, z) = (−0.33, 0.58, 0.75). Along it, the static permittivity with the cell held is 14.8, and the stiffness against stretching is 206 GPa. A shear thickness vibration's k² is up to 20.5%, with the normal along (x, y, z) = (−0.33, 0.00, 0.94). Its motion is along (x, y, z) = (0.00, 1.00, 0.00), with an e of 1.59 C/m² in size and a stiffness at zero field of 60.6 GPa. The static permittivity along that normal is 18.3.", "In a film that its substrate holds in the plane, the transverse coefficient e₃₁,f, which is the charge on its faces for a stretch in the plane, is up to 2.46 C/m² in size, with the film's normal along (x, y, z) = (−0.64, 0.39, 0.66). With that normal, e₃₁,f is +2.46 C/m² for a stretch along (x, y, z) = (−0.18, 0.76, −0.62), against −0.07 for one across that. Of the +2.46, +0.15 comes from the electrons with the atoms held, and +2.31 from the atoms' shifts, to which the vibration at 64 cm⁻¹ (66% Cu and 26% O, by kinetic energy) gives +2.11. The harvesting figure e₃₁,f²/ε is up to 34.6 GPa, with the normal along (x, y, z) = (−0.50, −0.50, 0.70), where e₃₁,f is 2.38 C/m² in size and the film's relative permittivity is 18.5.", "In size, the largest longitudinal d is 9.1 pC/N, along (x, y, z) = (−0.28, 0.59, 0.76). The largest voltage coefficient g of a plate with electrodes on its faces, which is d over the free crystal's permittivity, both along its normal, is 69.7 mV m/N, along (x, y, z) = (−0.04, 0.72, 0.69). The largest shear coefficient of any cut is 23.9 pC/N in size, with the field along (x, y, z) = (−0.39, 0.00, 0.92), and the shear in a plane that contains the field. The hydrostatic coefficient, which is the polarisation that an equal pressure on all sides gives, is 1.0 pC/N in size. For a field along the polar axis, in whichever sense gives the larger result, the least of the three principal strain coefficients is −0.7 pC/N. That is no further from zero than its error of 0.8 pC/N, so its sign isn't settled.", "For comparison, the crystal was relaxed again and calculated wholly in PBEsol, with a U of 7 eV on Cu and 6.2 eV on Ni. Its volume there is the same. Its gap on the k-mesh is then 1.68 eV. That gives a largest longitudinal e of 2.05 C/m² and d of 38.0 pC/N, though a small error in the forces would change that d by more than a quarter. That relaxation, and any run in PBEsol with phonons or Berry phases, count in this record's times, but not in its values.", "The remaining notes are on the crystal's structure and ground state.", "The crystal lies 19 meV per atom above another structure of this formula, one built by analogy with a form of CuZnP₂O₇, in space group P-1.", "The crystal has moments on Cu, which has no U, and in our tests on such compounds the gap in r²SCAN+U was typically a third of HSE06's."]}, "run_times": {"this_property": ["r²SCAN+U finite-difference Γ-point phonons with their ground state, 2 runs (22 atoms, spin-polarised): 6.9 min (96 k-points) and 58 min (384 k-points) on 16 vCPUs.", "r²SCAN+U single point with Berry-phase polarisation, 46 runs (22 atoms, 196 k-points, spin-polarised): 15 s to 3.9 min each on 16 vCPUs, summing to 51 min.", "HSE06 single point (22 atoms, 45 k-points, spin-polarised): 54 s on 16 vCPUs (AMD EPYC).", "HSE06 DFPT permittivity and Born charges with their ground state (22 atoms, 45 k-points, further k-points of its own for the field's response, spin-polarised): 9.1 min on 32 vCPUs (Intel Xeon).", "PBEsol+U single point, 4 runs (22 atoms, spin-polarised): from 11 s (24 k-points, light settings) to 20 s (45 k-points) on 4 vCPUs (AMD EPYC), summing to 59 s.", "PBEsol+U single point (22 atoms, 180 k-points, spin-polarised): 17 s on 16 vCPUs (AMD EPYC).", "PBEsol+U search for the lowest filling of the orbitals, 2 runs (22 atoms, 12 k-points, spin-polarised, light settings): 8 to 26 s each on 4 vCPUs (AMD EPYC).", "PBEsol+U relaxation (22 atoms, 45 k-points, spin-polarised, 7 steps): 19 s on 16 vCPUs (AMD EPYC).", "PBEsol+U single point with band energies, 3 runs (22 atoms, 180 k-points, spin-polarised): from 20 s (bands at 35 k-points) to 31 s (bands at 90 k-points) on 16 vCPUs (AMD EPYC), summing to 72 s.", "PBEsol+U DFPT Γ-point phonons, permittivity and Born charges with their ground state (22 atoms, 75 k-points, further k-points of its own for the field's response, spin-polarised): 3.1 min on 16 vCPUs (Intel Xeon).", "PBEsol+U DFPT Γ-point phonons with their ground state (22 atoms, 294 k-points, spin-polarised): 6.0 min on 16 vCPUs (AMD EPYC).", "PBEsol+U single point with Berry-phase polarisation, 9 runs (22 atoms, 196 k-points, spin-polarised): 15 to 39 s each on 16 vCPUs, summing to 4.0 min.", "Together these used 40 vCPU-hours."]}}